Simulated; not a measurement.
{"formula": "Zr5Zn3In", "space_group": "P6_3/mcm", "property": "orbital make-up of the electronic states", "method": {"name": "r²SCAN, with Löwdin's projections of the states", "program": "our DFT code", "known_error": "In our tests on 61 crystals, our DFT code and VASP agreed within 0.05 eV on a centre and 1 point on a share nine times in ten, but another choice of orbitals often changes a share by 10 to 60% of itself, and typically moves a centre by 0.1 eV, or by 0.3 for an early metal's d and 0.7 for a metal's p."}, "notes": ["Our DFT code projects the states on free atoms' orbitals, made orthogonal by Löwdin's method, and our own script averages over energy, so counts and shares are approximate.", "A shell's centre is the mean energy of the middle 80% of its filled states, over all its element's atoms, and its marks are the means around their 10% and 90% points. Its count includes its share of the bonds, so a formally empty shell has one too.", "In our tests against measurement (in arXiv:1505.05245 and arXiv:2007.11150), r²SCAN put the d states of Zn and Cd 1.6 to 3.2 eV too high.", "Energies are from the Fermi level, and states are counted down to −17 eV. A shell may have gaps between its marks, so its centre is a mean and needn't be a level. Weight in a distant band can pull a mark far out, and the centre too.", "Densities of states are of both spins, and are converged to about 5%, except beside narrow peaks and in dips. Those at the Fermi level are averaged over about 0.1 eV, so beside a steep edge they take in its tail.", "The rest of the states lies in shells that aren't named, such as most elements' outer s, or in no orbital, as between the atoms. Most metals' empty p shells aren't projected on, so their neighbours' counts and shares take in part of that weight.", "These states are calculated without spin–orbit coupling, which would split In 5p."], "caution": "The crystal's structure or ground state is in some doubt; see the notes after the results.", "values": {"filled_shells": {"Zr 4d": {"electrons_per_atom": 3.4, "centre_eV": -1.58, "lower_mark_eV": -4.4, "upper_mark_eV": -0.4}, "Zn 3d": {"electrons_per_atom": 9.9, "centre_eV": -7.21, "lower_mark_eV": -7.3, "upper_mark_eV": -7.1}, "In 5s": {"electrons_per_atom": 1.2, "centre_eV": -6.16, "lower_mark_eV": -8.5, "upper_mark_eV": -2.8}, "In 5p": {"electrons_per_atom": 2.6, "centre_eV": -3.07, "lower_mark_eV": -6.7, "upper_mark_eV": -1.0}}, "states_at_the_fermi_level_per_eV_per_atom": 0.76, "mean_states_per_eV_per_atom_in_ranges_from_the_fermi_level": {"−1.5 to 0 eV": 0.87, "−0.3 to 0 eV": 0.45, "0 to 0.3 eV": 1.09, "0 to 1.5 eV": 0.71}, "shares_at_the_fermi_level_percent": {"Zr 4d": 85, "In 5p": 2, "Zn 3d": 1, "the rest": 12}, "states_at_the_fermi_level_per_eV_per_atom_of_its_element": {"Zr 4d": 1.16, "Zn 3d": 0.024, "In 5s": 0.023, "In 5p": 0.11}}, "structure": {"cell": {"a": 8.401, "c": 5.859}, "sites": [["Zr", "4d", "1/3", "2/3", 0], ["Zr", "6g", 0.3229, 0, 0.25], ["Zn", "6g", 0.6477, 0, 0.25], ["In", "2b", 0, 0, 0]], "relaxed_in": "r²SCAN", "starting_structure": "a calculated one from the Alexandria database"}, "ground_state": {"method": "r²SCAN", "program": "our DFT code", "energy_above_hull_meV_per_atom": 82, "magnetic_order": "antiferromagnetic"}, "notes_on_the_results": {"notes": ["Within 1.5 eV of the Fermi level the density of states, per eV and atom and averaged over about 0.1 eV, is highest (1.48) at −0.95 eV. It stays above half of that from −1.88 to −0.43 eV, which reaches beyond those 1.5 eV. Within 1.5 eV of the Fermi level it is lowest (0.41) at +0.45 eV.", "The remaining notes are on the crystal's structure and ground state.", "DFT often gives a metal weak moments that the real one lacks, so this one's may not be real."]}, "run_times": {"this_property": ["Our DFT code, r²SCAN single point with density of states (18 atoms, 150 k-points, 891-point k-mesh for the density of states, spin-polarised): 3.0 min on 16 vCPUs (Intel Xeon)."]}}